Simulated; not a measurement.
{"material": "amorphous SiO₂/largely crystalline HfO₂ with an oxide layer of 75% Ge and 25% Sr", "family": "dipole layers between amorphous silica and largely crystalline hafnia", "design": {"dopant": "Ge", "codopant": "Sr", "share": 25}, "added_cations_1e14_per_cm2": {"Ge": 5.44, "Sr": 1.81}, "method": "Learned potentials made this structure. NEP89 quenched the two films, and PET-MAD relaxed them, and then, with every mass set to 25 u, melted the middle of the stack at 5000 K, held it at 3200 K for 4.5 ps, cooled it to 1400 K in 9 ps and then to 100 K, and relaxed it. r²SCAN at 500 eV (PAW, Γ point, dipole correction) then relaxed it for up to 12 steps, towards 0.12 eV/Å. Atoms tagged 0 stayed where the potentials put them, and those tagged 2 moved as one body. The undoped stacks' and crystalline oxides' values were calculated beforehand in the DFT code, with the same PAW files. A threshold shift is the vacuum step of a blank, which is the same stack with a layer of HfO₂, less this stack's.", "check_against_measurements": "This method missed its check: for six elements, differences between mean shifts were 0.32 V off, where 0.25 was allowed and predicting no change gives 0.44. That supports a large change's direction, and not its size. The other quantities are unchecked. No measured shift was compared for Ge. Measured with Sr alone, in other stacks: the most negative of five caps of unknown dose (Kirsch et al., Applied Physics Letters, 2008), whose shifts were 0.25 to 0.6 V in size (Sivasubramani et al., VLSI Symposium 2007).", "limits": "There is no silicon channel, gate metal or fixed charge, and the layer was put at the interface by hand. The potentials have no explicit long-range electrostatics. PET-MAD's energies favour large dipoles more than r²SCAN's do, so it probably exaggerates differences between layers. The slab's free faces can set its gap. The melt's height is fixed by an assumed volume for each oxide, which the added thickness mostly repeats.", "note": "This is one small glass. Its step scatters from glass to glass by 0.6 to 1.2 V, depending on the layer, so only the mean of many is a prediction. A state's shares are as the DFT code divides it among the atoms, and another division would give other shares.", "zero_of_the_shifts": "The blank only adds HfO₂ to HfO₂, which should shift nothing, yet its vacuum step lies 0.26 ± 0.05 V from that of the stack with no layer, for an unknown cause. So the zero of these shifts is unsure by about that much, and those from the blank were mostly more negative than the measured ones.", "threshold_shift_of_all_cells_V": {"mean": -0.5, "standard_error": 0.07, "cells": 128, "mean_from_the_stack_with_no_layer": -0.235}, "r2SCAN": {"vacuum_step_hafnia_less_silica_eV": -1.552, "slab_gap_eV": 3.245, "highest_filled_state_shares": {"O": 0.95, "Si": 0.0, "Hf": 0.01, "Ge": 0.03, "Sr": 0.02}, "lowest_empty_state_shares": {"O": 0.5, "Si": 0.0, "Hf": 0.29, "Ge": 0.21, "Sr": 0.01}, "threshold_shift_V": 0.545, "largest_force_left_eV_per_angstrom": 0.083, "dopants": {"Ge": {"effective_coordination_number": 4.38, "oxygen_bond_angstrom": 1.797, "share_of_its_oxygens_on_Si": 0.21, "share_of_its_oxygens_on_Hf": 0.58}, "Sr": {"effective_coordination_number": 5.09, "oxygen_bond_angstrom": 2.554, "share_of_its_oxygens_on_Si": 0.45, "share_of_its_oxygens_on_Hf": 0.36}}, "Si_O_Si_bridges": 43, "oxygens_on_one_Si": 10, "O_O_bonds": 0}, "structure_from_the_learned_potentials": {"cell_angstrom": [10.5, 10.5, 29.0], "elements": "O Si O Si O O O O O O Si O Si O O O O Si O Si O O O Si O O Si O O O O Si Si Si O O Si O Si O O O O O O O Si Si Si O Si O Si Si O Si O O O O Si O Si Si O O O O O O Si O O Hf O O Hf Hf Hf Hf O Hf O O Hf O Hf Hf Hf Hf O Hf O O O Hf O O Hf Hf O O O O O O O O O O O Hf Hf O O O O O Hf O Hf Hf O Hf Hf O O O Hf O O O O O O O Hf O O O O O O O Ge O O O Ge O O O Sr Sr O O O Ge Ge Ge Ge O O O O O", "tags": "0111001110100100101001000110011000001110001100011101000001111011111110112112122221121222211112211221122221221212112122212112111222211211111212111111111111111111111111", "positions_angstrom": [[3.092, 1.121, 7.549], [5.113, 1.555, 14.717], [7.722, 4.703, 10.08], [7.23, 0.125, 13.158], [2.183, 6.984, 5.758], [3.866, 6.94, 7.798], [1.661, 2.114, 9.627], [0.147, 7.017, 10.553], [2.889, 0.7, 11.504], [9.058, 6.115, 8.467], [3.023, 9.758, 10.696], [5.565, 9.463, 7.391], [1.804, 0.98, 8.514], [10.363, 4.481, 9.49], [3.583, 2.873, 5.735], [0.832, 9.074, 6.396], [8.44, 0.974, 12.5], [8.568, 6.41, 6.957], [2.224, 10.076, 9.304], [7.041, 9.083, 7.952], [3.903, 4.361, 8.032], [2.252, 8.5, 11.369], [1.005, 6.893, 8.069], [4.42, 4.039, 6.518], [9.868, 6.897, 6.067], [6.553, 7.151, 11.262], [6.14, 8.699, 10.861], [9.535, 0.22, 5.388], [8.294, 2.97, 8.018], [0.446, 1.58, 11.935], [5.374, 5.65, 9.677], [8.001, 0.454, 5.921], [0.483, 0.132, 6.123], [3.167, 1.306, 5.944], [6.786, 10.088, 5.183], [8.024, 4.979, 6.334], [2.785, 5.007, 11.721], [6.955, 3.476, 14.377], [0.355, 9.0, 14.537], [7.524, 7.674, 7.198], [7.779, 2.079, 5.742], [0.487, 0.898, 7.57], [7.013, 9.008, 9.539], [10.331, 0.055, 14.502], [7.997, 10.326, 7.45], [5.934, 3.531, 6.724], [3.774, 6.914, 6.154], [8.853, 3.7, 9.43], [1.86, 1.973, 11.241], [7.65, 9.802, 14.48], [7.532, 3.424, 6.666], [8.869, 1.054, 16.573], [3.947, 5.738, 8.905], [5.308, 9.598, 5.794], [4.627, 8.132, 5.442], [0.841, 7.464, 6.546], [4.285, 0.281, 5.376], [6.781, 9.444, 12.131], [4.592, 9.204, 10.626], [4.465, 2.982, 14.27], [9.4, 2.08, 11.816], [4.343, 5.45, 5.69], [0.013, 6.12, 9.188], [6.526, 5.54, 10.818], [9.038, 2.322, 10.265], [4.1, 5.11, 12.604], [2.313, 3.447, 11.719], [1.675, 6.036, 12.392], [9.209, 3.535, 12.471], [1.712, 0.873, 5.311], [1.102, 7.461, 11.824], [0.368, 8.227, 13.077], [3.699, 3.103, 21.81], [8.51, 9.579, 16.319], [6.044, 1.491, 16.054], [8.9, 8.35, 23.765], [3.43, 9.587, 16.231], [10.197, 3.098, 23.393], [2.285, 8.351, 22.292], [4.949, 3.099, 23.394], [6.42, 10.099, 22.003], [6.291, 1.425, 17.978], [2.598, 1.342, 20.054], [8.949, 6.598, 21.807], [9.039, 10.069, 19.674], [8.899, 1.352, 23.765], [10.196, 6.598, 23.393], [10.198, 10.098, 23.394], [7.534, 1.349, 22.289], [1.172, 8.31, 18.561], [2.209, 10.095, 18.146], [3.999, 3.078, 19.706], [7.631, 6.524, 18.42], [8.949, 10.098, 21.807], [3.651, 8.352, 23.768], [6.438, 4.762, 18.53], [2.399, 3.374, 18.451], [3.65, 4.856, 23.769], [2.284, 4.852, 22.293], [3.885, 6.682, 19.475], [9.712, 8.184, 15.388], [0.841, 4.849, 23.815], [3.65, 1.352, 23.767], [8.9, 4.851, 23.766], [1.172, 6.601, 22.004], [0.009, 3.368, 18.19], [8.95, 3.099, 21.806], [6.093, 8.348, 23.813], [9.899, 3.146, 14.989], [6.422, 3.098, 22.004], [4.691, 10.402, 17.733], [4.948, 10.098, 23.394], [1.32, 1.629, 18.331], [7.814, 8.321, 20.082], [6.092, 1.349, 23.816], [4.445, 8.018, 15.676], [1.171, 3.099, 22.006], [1.171, 10.101, 22.005], [7.535, 4.849, 22.289], [7.87, 1.318, 20.165], [2.284, 1.35, 22.293], [9.205, 6.514, 19.774], [10.356, 8.226, 20.086], [7.534, 8.35, 22.29], [3.859, 10.171, 19.57], [10.278, 4.758, 20.204], [7.435, 10.067, 18.3], [3.699, 10.1, 21.809], [4.948, 6.598, 23.393], [6.42, 6.599, 22.002], [3.7, 6.602, 21.809], [5.038, 4.904, 19.971], [10.304, 1.2, 19.554], [0.842, 8.349, 23.817], [0.346, 6.256, 18.242], [5.11, 1.323, 19.785], [9.029, 2.999, 19.672], [2.432, 5.189, 20.051], [2.796, 7.325, 17.92], [0.842, 1.348, 23.817], [9.963, 9.344, 17.888], [6.092, 4.848, 23.815], [5.229, 8.306, 19.353], [3.904, 0.49, 15.003], [4.235, 6.289, 16.026], [7.028, 8.261, 16.707], [8.872, 5.627, 14.367], [5.018, 6.046, 17.675], [8.568, 3.974, 14.035], [1.719, 8.863, 15.385], [2.634, 8.401, 20.154], [7.645, 3.107, 18.195], [7.178, 7.308, 14.135], [0.502, 5.766, 15.494], [5.939, 1.026, 13.416], [2.874, 5.607, 10.147], [2.765, 5.504, 15.781], [1.073, 4.679, 18.946], [6.795, 8.222, 18.468], [10.206, 1.52, 15.549], [5.426, 4.353, 13.669], [5.515, 5.665, 14.91], [7.785, 4.758, 20.167], [5.156, 3.182, 18.06], [1.227, 1.47, 16.378], [6.521, 4.845, 12.283]]}, "structure_after_r2SCAN": {"cell_angstrom": [10.5, 10.5, 29.0], "elements": "O Si O Si O O O O O O Si O Si O O O O Si O Si O O O Si O O Si O O O O Si Si Si O O Si O Si O O O O O O O Si Si Si O Si O Si Si O Si O O O O Si O Si Si O O O O O O Si O O Hf O O Hf Hf Hf Hf O Hf O O Hf O Hf Hf Hf Hf O Hf O O O Hf O O Hf Hf O O O O O O O O O O O Hf Hf O O O O O Hf O Hf Hf O Hf Hf O O O Hf O O O O O O O Hf O O O O O O O Ge O O O Ge O O O Sr Sr O O O Ge Ge Ge Ge O O O O O", "tags": "0111001110100100101001000110011000001110001100011101000001111011111110112112122221121222211112211221122221221212112122212112111222211211111212111111111111111111111111", "positions_angstrom": [[3.092, 1.121, 7.549], [5.086, 1.569, 14.52], [7.755, 4.679, 10.041], [7.184, 0.169, 12.988], [2.183, 6.984, 5.758], [3.866, 6.94, 7.798], [1.69, 2.119, 9.623], [0.12, 7.012, 10.526], [2.909, 0.677, 11.478], [9.058, 6.115, 8.467], [3.012, 9.735, 10.666], [5.565, 9.463, 7.391], [1.804, 0.98, 8.514], [10.4, 4.479, 9.446], [3.583, 2.873, 5.735], [0.832, 9.074, 6.396], [8.44, 0.905, 12.299], [8.568, 6.41, 6.957], [2.198, 10.064, 9.291], [7.041, 9.083, 7.952], [3.903, 4.361, 8.032], [2.237, 8.484, 11.348], [1.005, 6.893, 8.069], [4.42, 4.039, 6.518], [9.868, 6.897, 6.067], [6.546, 7.1, 11.243], [6.103, 8.636, 10.817], [9.535, 0.22, 5.388], [8.294, 2.97, 8.018], [0.474, 1.588, 11.925], [5.397, 5.652, 9.617], [8.001, 0.454, 5.921], [0.483, 0.132, 6.123], [3.167, 1.306, 5.944], [6.786, 10.088, 5.183], [8.024, 4.979, 6.334], [2.784, 5.012, 11.705], [6.951, 3.554, 14.369], [0.257, 9.035, 14.439], [7.524, 7.674, 7.198], [7.779, 2.079, 5.742], [0.487, 0.898, 7.57], [7.01, 8.973, 9.532], [10.285, 0.094, 14.339], [7.997, 10.326, 7.45], [5.934, 3.531, 6.724], [3.774, 6.914, 6.154], [8.896, 3.691, 9.395], [1.892, 1.967, 11.232], [7.576, 9.917, 14.345], [7.532, 3.424, 6.666], [8.874, 1.142, 16.424], [3.947, 5.738, 8.905], [5.308, 9.598, 5.794], [4.627, 8.132, 5.442], [0.841, 7.464, 6.546], [4.285, 0.281, 5.376], [6.706, 9.406, 12.083], [4.559, 9.136, 10.572], [4.443, 3.016, 14.161], [9.424, 2.047, 11.72], [4.343, 5.45, 5.69], [0.016, 6.115, 9.163], [6.536, 5.493, 10.758], [9.144, 2.288, 10.162], [4.083, 5.19, 12.583], [2.352, 3.44, 11.716], [1.636, 6.021, 12.37], [9.132, 3.491, 12.348], [1.712, 0.873, 5.311], [1.082, 7.448, 11.774], [0.33, 8.201, 13.015], [3.647, 3.154, 21.547], [8.419, 9.685, 16.147], [6.013, 1.463, 15.853], [8.848, 8.401, 23.502], [3.371, 9.648, 16.02], [10.144, 3.15, 23.13], [2.233, 8.402, 22.029], [4.896, 3.15, 23.132], [6.368, 10.15, 21.74], [6.239, 1.495, 17.783], [2.536, 1.402, 19.806], [8.897, 6.649, 21.544], [8.991, 10.128, 19.429], [8.847, 1.403, 23.502], [10.144, 6.649, 23.13], [10.146, 10.149, 23.131], [7.482, 1.4, 22.026], [1.116, 8.356, 18.285], [2.154, 10.149, 17.926], [3.933, 3.15, 19.443], [7.576, 6.581, 18.185], [8.896, 10.149, 21.544], [3.599, 8.403, 23.505], [6.385, 4.818, 18.288], [2.332, 3.415, 18.19], [3.598, 4.907, 23.506], [2.232, 4.903, 22.03], [3.825, 6.733, 19.24], [9.56, 8.24, 15.22], [0.789, 4.9, 23.552], [3.598, 1.403, 23.504], [8.848, 4.902, 23.503], [1.119, 6.652, 21.741], [-0.055, 3.396, 17.947], [8.898, 3.15, 21.544], [6.041, 8.399, 23.55], [9.915, 3.206, 14.822], [6.37, 3.15, 21.741], [4.626, 10.427, 17.502], [4.896, 10.149, 23.131], [1.254, 1.664, 18.116], [7.759, 8.376, 19.839], [6.04, 1.4, 23.553], [4.35, 8.076, 15.428], [1.119, 3.15, 21.743], [1.119, 10.152, 21.742], [7.483, 4.9, 22.026], [7.798, 1.379, 19.899], [2.231, 1.402, 22.03], [9.17, 6.561, 19.512], [10.303, 8.269, 19.819], [7.482, 8.401, 22.027], [3.793, 10.214, 19.329], [10.239, 4.805, 19.952], [7.37, 10.128, 18.083], [3.647, 10.151, 21.546], [4.895, 6.649, 23.13], [6.368, 6.65, 21.739], [3.648, 6.653, 21.546], [4.991, 4.949, 19.735], [10.245, 1.256, 19.348], [0.79, 8.4, 23.554], [0.296, 6.3, 17.982], [5.037, 1.382, 19.541], [8.974, 3.056, 19.413], [2.378, 5.232, 19.783], [2.759, 7.382, 17.674], [0.79, 1.4, 23.554], [9.911, 9.427, 17.66], [6.04, 4.899, 23.552], [5.167, 8.369, 19.15], [3.879, 0.486, 14.736], [4.195, 6.357, 15.836], [6.936, 8.334, 16.496], [8.878, 5.676, 14.117], [4.976, 6.139, 17.479], [8.542, 4.011, 13.907], [1.579, 8.847, 15.351], [2.563, 8.444, 19.901], [7.583, 3.167, 17.947], [7.196, 7.382, 14.025], [0.579, 5.871, 15.064], [5.933, 1.139, 13.19], [2.875, 5.619, 10.141], [2.774, 5.488, 15.61], [1.013, 4.725, 18.664], [6.725, 8.275, 18.252], [10.2, 1.578, 15.371], [5.42, 4.385, 13.607], [5.524, 5.737, 14.792], [7.738, 4.809, 19.908], [5.093, 3.24, 17.81], [1.242, 1.486, 16.156], [6.466, 4.713, 12.164]]}, "run_times": ["melt and quench of 2 cells with the learned potential PET-MAD, 64 runs (166 atoms): 2,012 to 7,295 s each on 4 vCPUs (AMD EPYC, Intel Xeon).", "r²SCAN relaxation, 128 runs (166 atoms): 103 to 1,021 s each on 16 vCPUs (AMD EPYC, Intel Xeon).", "HSE06 single point, 4 runs (166 atoms): 735 to 802 s each on 16 vCPUs (AMD EPYC, Intel Xeon)."]}